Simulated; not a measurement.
{"formula": "Mg2Co3Ga5", "space_group": "C2/c", "property": "Bader charges", "method": {"name": "r²SCAN, with Bader's analysis of the density", "program": "our DFT code", "known_error": "In our tests on over 100 crystals, our DFT code's and VASP's mean charges of an element differed by 0.01 e in the median, and by about 0.3 e at most, in perchlorates, where our DFT code's match a calculation with all the electrons."}, "notes": ["Sites are numbered by element in the order of the structure's list, and are given only where an element's atoms differ by 0.05 e or more.", "A Bader charge is not an oxidation state: in a salt it's usually smaller, and in an alloy it also counts how the atoms share the space.", "Our own script averages the atoms' charges, and gives any maximum of the density on a bond between two like atoms of a non-metal or metalloid to those atoms.", "Electrons between the atoms, as in an electride, count as an atom's unless the density has a maximum there.", "The remaining notes are on the crystal's structure and ground state.", "r²SCAN puts the magnetic metals Cr, Fe and Co too low in energy beside many of their compounds, so one that has been made can seem unstable, most of all where that element is among its competing phases.", "r²SCAN can give a metal moments that are too large, or that the real one lacks, and can choose the wrong order."], "structure": {"cell": {"a": 9.893, "b": 11.777, "c": 5.179, "beta": 106.03}, "sites": [["Mg", "8f", 0.1137, 0.2157, 0.0454], ["Co", "4e", 0, 0.5071, 0.25], ["Co", "8f", 0.1473, 0.1466, 0.5478], ["Ga", "4e", 0, 0.9983, 0.25], ["Ga", "8f", 0.1226, 0.346, 0.5537], ["Ga", "8f", 0.2146, 0.4537, 0.09]], "relaxed_in": "r²SCAN", "starting_structure": "a calculated one from the Alexandria database"}, "values": {"mean_charges_e": {"Mg": 1.58, "Co": -0.74, "Ga": -0.19}, "charges_of_unlike_sites_e": {"Co1": -0.39, "Co2": -0.92, "Ga1": -0.08, "Ga2": -0.3, "Ga3": -0.13}, "mean_basin_volumes_Å3": {"Mg": 6.0, "Co": 16.1, "Ga": 17.0}}, "ground_state": {"method": "r²SCAN", "program": "our DFT code", "energy_above_hull_meV_per_atom": 111, "magnetic_order": "antiferromagnetic"}, "run_times": {"this_property": ["Our DFT code, r²SCAN single point with Bader charges (20 atoms, 336 k-points, spin-polarised): 4.7 min on 16 vCPUs (AMD EPYC)."]}}